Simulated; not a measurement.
{"formula": "RbBaVS4", "space_group": "P2_1/m", "property": "band gap", "method": {"name": "HSE06, without phonons or spin–orbit coupling, but for the values that name the coupling", "program": "dft", "known_error": "We have no test on such crystals, and in our tests on other compounds of early transition metals HSE06 was usually wider than the measured gap, mostly an edge of absorption, by 0.4 to 1.0 eV."}, "notes": ["HSE06's band edges were sought on its k-mesh, at points where the ground state's bands lie at or near their edges, and where its own levels pointed to a narrower gap. So a place that symmetry doesn't fix is usually taken from those bands, and is only rough.", "Coordinates of k are in the reciprocal axes of the conventional cell."], "values": {"band_gap_eV": 2.5, "gap_type": "indirect", "valence_top_at": "zone-boundary point k = (0.5, 0, −0.5)", "conduction_bottom_at": "Γ", "least_direct_gap_eV": 2.58, "least_direct_gap_at": "near k = (0.28, 0, −0.07)", "band_gap_with_spin_orbit_eV": 2.5}, "structure": {"cell": {"a": 6.642, "b": 6.748, "c": 9.319, "beta": 109.3}, "sites": [["Rb", "2e", 0.1688, 0.25, 0.4112], ["Ba", "2e", 0.2805, 0.25, 0.9693], ["V", "2e", 0.6753, 0.25, 0.7859], ["S", "2e", 0.8378, 0.25, 0.0308], ["S", "2e", 0.8963, 0.25, 0.6641], ["S", "4f", 0.528, 0.0026, 0.2685]], "relaxed_in": "r²SCAN+rVV10", "starting_structure": "a calculated one from the Alexandria database"}, "ground_state": {"method": "r²SCAN+rVV10", "program": "dft", "energy_above_hull_meV_per_atom": 0, "band_gap_eV": 1.77, "magnetic_order": "none"}, "notes_on_the_results": {"notes": ["Spin–orbit coupling doesn't change the gap in r²SCAN on this structure, and so is taken not to change HSE06's."]}, "run_times": {"this_property": ["HSE06 single point with band energies (14 atoms, 24 k-points, bands at 6 k-points): 30 s on 16 vCPUs (Intel Xeon).", "r²SCAN single point, 2 runs (14 atoms): 13 s (24 k-points) and 30 s (96 k-points) on 4 vCPUs (Intel Xeon).", "r²SCAN single point with band energies, 3 runs (14 atoms, 24 k-points): from 8 s (bands at 46 k-points) to 17 s (bands at 84 k-points) on 16 vCPUs (Intel Xeon), summing to 40 s.", "r²SCAN+SOC single point with band energies (14 atoms, 24 k-points, with a search for the band edges over many further k-points): 11 s on 16 vCPUs (Intel Xeon).", "Together these used 24 vCPU-minutes.", "Of these, the runs added for a study of the band edges with spin–orbit coupling (methods run: r²SCAN, r²SCAN+SOC) used 16 vCPU-minutes.", "A calculation may also rest on runs that weren't added for it."]}}